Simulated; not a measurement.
{"formula": "BaSb2Se4", "space_group": "P2_1/c", "property": "electric field gradients and quadrupole couplings", "method": {"name": "r²SCAN+rVV10", "program": "dft", "known_error": "In our tests on 74 crystals, 83 quadrupole couplings of various elements lay typically 10% from the measured ones, and within 25% four times in five, though small ones can be far off."}, "notes": ["The gradients are for atoms at rest. Vzz is the tensor's principal value of largest size. A coupling is the size of eQVzz/h, for the isotope's tabulated quadrupole moment Q (Stone, IAEA, INDC(NDS)-0833, 2021). A site's number counts its element's sites in the structure's order.", "Spin–orbit coupling is left out, which can move the gradients at and beside Sb. In our tests it moved some heavy elements' by next to nothing, and Bi's in Bi₂Se₃ by over half.", "The remaining notes are on the crystal's structure and ground state.", "The gap in r²SCAN+rVV10 is typically 20 to 30% too narrow, by our tests."], "caution": "Some of these results are doubtful; see the notes after them.", "values": {"sites": {"Ba1": {"Vzz_1e21_V_per_m2": -3.75, "asymmetry": 0.36, "isotope": "137Ba", "quadrupole_coupling_size_MHz": 21.4, "highest_NQR_line_MHz": 10.9}, "Ba2": {"Vzz_1e21_V_per_m2": 4.25, "asymmetry": 0.91, "isotope": "137Ba", "quadrupole_coupling_size_MHz": 24.3, "highest_NQR_line_MHz": 13.7}, "Sb1": {"Vzz_1e21_V_per_m2": -20.3, "asymmetry": 0.12, "Vzz_axis": "at 27° to its shortest bond (to Se)", "isotope": "121Sb", "quadrupole_coupling_size_MHz": 266, "highest_NQR_line_MHz": 79.6}, "Sb2": {"Vzz_1e21_V_per_m2": -19.3, "asymmetry": 0.28, "Vzz_axis": "at 59° to its shortest bond (to Se)", "isotope": "121Sb", "quadrupole_coupling_size_MHz": 253, "highest_NQR_line_MHz": 74.9}, "Sb3": {"Vzz_1e21_V_per_m2": -20.8, "asymmetry": 0.51, "Vzz_axis": "at 29° to its shortest bond (to Se)", "isotope": "121Sb", "quadrupole_coupling_size_MHz": 273, "highest_NQR_line_MHz": 78.3}, "Sb4": {"Vzz_1e21_V_per_m2": -12.5, "asymmetry": 0.08, "Vzz_axis": "at 32° to its shortest bond (to Se)", "isotope": "121Sb", "quadrupole_coupling_size_MHz": 165, "highest_NQR_line_MHz": 49.4}, "Se1": {"Vzz_1e21_V_per_m2": -27.9, "asymmetry": 0.58}, "Se2": {"Vzz_1e21_V_per_m2": 24.3, "asymmetry": 0.55}, "Se3": {"Vzz_1e21_V_per_m2": 30.8, "asymmetry": 0.14}, "Se4": {"Vzz_1e21_V_per_m2": -22.8, "asymmetry": 0.95}, "Se5": {"Vzz_1e21_V_per_m2": -26.1, "asymmetry": 0.28}, "Se6": {"Vzz_1e21_V_per_m2": 29.5, "asymmetry": 0.12}, "Se7": {"Vzz_1e21_V_per_m2": -27.5, "asymmetry": 0.12}, "Se8": {"Vzz_1e21_V_per_m2": 22.2, "asymmetry": 0.5}}}, "structure": {"cell": {"a": 8.572, "b": 20.863, "c": 12.495, "beta": 132.21}, "sites": [["Ba", "4e", 0.1572, 0.1913, 0.1053], ["Ba", "4e", 0.3378, 0.7039, 0.8951], ["Sb", "4e", 0.0106, 0.5058, 0.3551], ["Sb", "4e", 0.1611, 0.6224, 0.1422], ["Sb", "4e", 0.3773, 0.1108, 0.882], ["Sb", "4e", 0.3956, 0.0347, 0.5936], ["Se", "4e", 0.0168, 0.0362, 0.6654], ["Se", "4e", 0.1906, 0.6454, 0.3595], ["Se", "4e", 0.2017, 0.2172, 0.8564], ["Se", "4e", 0.2321, 0.1553, 0.5717], ["Se", "4e", 0.2343, 0.5879, 0.6787], ["Se", "4e", 0.3174, 0.7301, 0.1461], ["Se", "4e", 0.3643, 0.0584, 0.0695], ["Se", "4e", 0.3978, 0.0758, 0.3967]], "relaxed_in": "r²SCAN+rVV10", "starting_structure": "a measured one from the Crystallography Open Database"}, "ground_state": {"method": "r²SCAN+rVV10", "program": "dft", "energy_above_hull_meV_per_atom": 0, "magnetic_order": "none"}, "notes_on_the_results": {"notes": ["By Löwdin's projections, Sb1's p orbital along the axis of Vzz holds 0.94 electrons, and the two across it 0.79 each on average; Sb2's p orbital along the axis of Vzz holds 1.00 electrons, and the two across it 0.78 each on average; Sb3's p orbital along the axis of Vzz holds 0.94 electrons, and the two across it 0.78 each on average. These counts move charge from anions to cations, so they compare only between sites with like neighbours, and to about 0.03 electron. In our tests such counts followed large changes of a gradient, but not always those of about 10%.", "Where the asymmetry is near 1, Vzz's sign and axis say little."]}, "run_times": {"this_property": ["r²SCAN+rVV10 single point with electric field gradients (56 atoms, 24 k-points): 1.8 min on 16 vCPUs (AMD EPYC).", "r²SCAN+rVV10 single point (56 atoms, 24 k-points): 3.0 min on 16 vCPUs (AMD EPYC).", "Together these used 77 vCPU-minutes."]}}